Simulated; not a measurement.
{"formula": "Ba3Lu2O7", "space_group": "I4/mmm", "property": "surface energy and work function", "of": {"face": "(1 0 1)", "termination": "half a plane of Ba, with O at 0.41 Å beneath it as cut"}, "method": {"name": "r²SCAN on a slab", "program": "dft", "known_error": "In our r²SCAN tests on four faces of Fe and Ni, work functions were 0.25 to 1.0 eV too low, and Fe's mean surface energy matched measurement; other magnets' are untested."}, "notes": ["The slab was started in the crystal's magnetic order, and no other was tried at the face.", "The surface stress is rough: in our test on one face of a metal, it went from 0.8 to 1.9 N/m with the mesh and the thickness.", "The cut leaves half of one plane on each side, and a face that ends in a whole plane can have very different values.", "The cut breaks 25.2 Ba–O (2.86 to 3.04 Å) and 4.2 Lu–O (2.14 Å) bonds per nm², for the two new faces together.", "The slab is bare and stoichiometric. A learned potential (PET-OMat) chose its cut and starting positions, from which r²SCAN relaxed it. A reconstruction may have been missed, and no other thickness was tried.", "The remaining notes are on the crystal's structure and ground state.", "r²SCAN can give a metal moments that are too large, or that the real one lacks, and can choose the wrong order."], "caution": "The crystal's structure or ground state is in some doubt; see the notes after the results.", "values": {"surface_energy_J_per_m2": 0.81, "work_function_eV": 3.74, "tensile_surface_stress_averaged_over_directions_N_per_m": 0.1, "outer_atoms_move_out_from_slab_middle_A": {"Ba": -0.24}}, "structure": {"cell": {"a": 4.283, "c": 21.842}, "sites": [["Ba", "2a", 0, 0, 0], ["Ba", "4e", 0, 0, 0.1843], ["Lu", "4e", 0, 0, 0.4019], ["O", "2b", 0, 0, 0.5], ["O", "4e", 0, 0, 0.3031], ["O", "8g", 0, 0.5, 0.0976]], "relaxed_in": "r²SCAN", "starting_structure": "a calculated one from the Alexandria database", "slab": {"atoms": 72, "thickness_A": 12.6, "surface_cell": {"a": 8.57, "b": 11.33, "gamma": 100.9}}}, "ground_state": {"method": "r²SCAN", "program": "dft", "energy_above_hull_meV_per_atom": 71, "magnetic_order": "ferromagnetic", "kind_of_order_is_decided_in_this_method": false}, "notes_on_the_results": {"notes": ["Another cut of this face gives 0.86 J/m², as the mean of its two sides.", "The remaining notes are on the crystal's structure and ground state.", "The magnetic order is undecided, since the lowest states are too close to rank with confidence.", "Its largest moments lie on anions, and r²SCAN could have missed a gap that needs a distortion, or an order of the orbitals or charges.", "The crystal's carriers and moments are those of holes in its anions' p bands. A functional without exact exchange spreads such holes too far, and so can a hybrid on the same symmetric structure. A real crystal would probably trap them, on single anions or in bonds between two, and not be a magnetic metal."]}, "run_times": {"this_property": ["The learned potential PET-OMat, first guess at the structure, which DFT may not use (12 atoms): 8 s on 4 vCPUs (AMD EPYC).", "The learned potential PET-OMat, screening and relaxations of candidate slabs, 4 runs: from 67 s (at most 96 atoms, 1 face) to 6.0 min (at most 96 atoms, 13 faces) on 16 vCPUs, summing to 11 min.", "r²SCAN relaxation in a fixed cell, 5 runs (spin-polarised, cell with vacuum): from 57 s (12 atoms, 81 k-points, 6 steps) to 17 min (48 atoms, 27 k-points, 14 steps) on 16 vCPUs, summing to 40 min.", "r²SCAN single point, 9 runs (spin-polarised): from 35 s (12 atoms, 1,014 k-points) to 11 min (48 atoms, 52 k-points, cell with vacuum) on 16 vCPUs, summing to 43 min.", "r²SCAN single point with band energies (12 atoms, 169 k-points, bands at 34 k-points, spin-polarised, cell with vacuum): 62 s on 16 vCPUs (Intel Xeon).", "Together these used 25 vCPU-hours.", "These runs were for 5 cuts of its faces together."]}}